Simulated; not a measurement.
{"film": "amorphous In–Ga–Zn oxide (In:Ga:Zn = 2:1:2)", "defect": "one added H", "method": "Plane-wave PAW DFT in VASP 6.6.1, with the potentials In_d, Ga_d_GW, Zn, O and H, at 450 eV, in a periodic amorphous cell of about 72 metal atoms, made self-consistent at the one k-point (¼, ¼, ¼). Each run begins with a rough one in PBEsol, which in a charged cell gives a BRMIX warning, as it starts from neutral atoms. Every run is a single point at a structure that r²SCAN relaxed in our DFT code, in a cell that a learned potential had quenched. A defect's structure is a minimum from a search about one site. It needn't be the lowest there, nor its charge the stable one. The cell has one defect for about 100 O, and a uniform background cancels any charge. Its O are matched to the perfect film's by the least movement, which also names any vacant site, and a distance from the defect is from the nearest of that site and its H. r²SCAN and LAK are meta-GGAs, and HSE06 is a screened hybrid. A quadrupole coupling, as NMR sees it, is C_Q = eQV_zz/h, where V_zz is the largest principal value in size of the electric field gradient at the nucleus, with the atoms at rest and no spin. η is that tensor's asymmetry, from 0 to 1, and near 1 the sign of C_Q means little. Q is 2.85783 for ²H, −25.58 for ¹⁷O, 772 for ¹¹⁵In, 107 for ⁷¹Ga and 122 for ⁶⁷Zn, in mb (Pyykkö, Mol. Phys. 116, 1328, 2018), the last good to 8%. The cores are frozen, so their polarisation is left out. The atoms described are any H, any hydroxyl's O, the nearest metal to any H on metal and, where electrons are trapped, the nearby metal or pair of metals whose spheres gain most s electrons in r²SCAN. Beside an H, those must also match the metals that hold the electrons in our DFT code. If that leaves no O or no metal, the most changed one is added, which is that within 4 Å whose 1s level the defect moves most, up or down. In, Ga and Zn count as bonded to O within 2.65, 2.35 and 2.5 Å, and to H within 2.45, 2.2 and 2.25, and H to O within 1.3.", "film's_making": "The film is modelled by 7 cubic, periodic and stoichiometric cells of 161 atoms, with no surface and no hydrogen of their own. A learned potential cooled each from a melt, at 10 K/ps from 1,900 to 700 K, at no pressure. 1 more of this film's cells was dropped for beginning to crystallise. r²SCAN relaxed the cells to zero pressure, though a cube keeps a shear stress of about 1 GPa, and aged them: it put a vacancy (neutral, and +2) or a proton at each O, or a hydride beside each metal atom, relaxed, undid that and relaxed again, and kept any form that was over 0.04 eV lower with no O–O or metal–metal bond. A wider search can still find lower ones. A sputtered or ALD film isn't made so, and its structure may differ.", "known_errors": "Against PySCF's r²SCAN with all electrons in 11 small molecules, the gradients at In, Ga and Zn were on average 10 to 12% too small with the usual potentials, and 2 to 4% with semicore ones, which free the next s and p shells. With either they were about 4% too small at O, and 3% too large at H. In four cells of amorphous InGaZnO₄, semicore potentials raised In's by 10%, Ga's by 9% and Zn's by 4%. No value here is corrected for that. In five defects' cells with the usual potentials, a cutoff of 600 eV or four k-points moved an element's in r²SCAN by under 1% on average. No larger cell was tried, and no second code has repeated a film.", "lab_check": "Against seven measured couplings of Zn, Ga and O in crystalline oxides and hydroxides, r²SCAN's median miss was 20%, which misses our bar of 15%, LAK's 20% and HSE06's 18%. r²SCAN's were 20 to 26% too small at three Ga, 43% at the one Zn, and up to 17% too large at three O. With semicore potentials, which we tried afterwards, its median miss was 18%. We found none at In or H, or in a film.", "series": "Quadrupole couplings: added H atoms in amorphous In–Ga–Zn oxide (In:Ga:Zn = 2:1:2)", "cell": {"name": "cell 1, site 81", "atoms_with_no_defect": "In28 Ga14 Zn28 O91", "side_Å": 12.74, "film's_density_g/cm³": 6.03}, "charge": "−1", "hydrogen_is": "a hydroxyl", "atoms_within_4_Å_of_the_defect_or_described_below,_by_their_numbers_in_this_cell,_xyz_in_Å": "H 161: 0.00 0.00 0.00; O 148: 0.59 0.06 0.81; O 100: -1.20 -0.08 -1.01; Zn 69: -0.79 -1.01 1.89; Ga 36: -0.19 0.78 -2.32; Ga 31: 2.36 -0.53 0.41; Zn 48: -0.22 1.89 1.82; Zn 67: -2.63 0.89 -0.05; O 154: 0.69 2.24 -1.49; O 114: -1.47 2.51 0.18; O 138: 2.04 -2.01 -0.60; O 97: -2.27 -1.70 0.92; In 6: -2.09 -2.02 -1.18; O 81: -1.16 0.55 2.98; O 116: 1.17 -0.38 -3.03; O 156: 3.36 0.78 -0.39; O 108: 1.64 2.28 2.29; Zn 55: 2.60 2.27 -1.34; Ga 29: -0.57 3.51 -1.05; Ga 41: 2.02 -2.00 -2.43; O 153: 0.17 -2.29 2.97; O 129: 3.03 -1.12 2.00; O 140: -0.97 -2.40 -2.86; In 0: -1.40 2.29 -4.04", "about_this_form": ["Its H is bonded as at charge +1, and metals nearby trap the two further electrons. Except in Ga-rich films with no In, such forms nearly always lie over their site's form at +1 in HSE06, even with the Fermi level at the conduction edge."], "nuclei": [{"nucleus": "²H of atom 161", "is": "a hydroxyl's H", "neighbours_(and_how_many_O_each_metal_has)": "nearest O at 1.008 and 1.57 Å; its O has Ga at 1.90 Å (4 O), Zn at 2.06 Å (4 O), Zn at 2.24 Å (5 O)", "C_Q_MHz": {"r²SCAN": 0.174, "LAK": 0.17, "HSE06": 0.174}, "η": {"r²SCAN": 0.1, "LAK": 0.1, "HSE06": 0.1}}, {"nucleus": "¹⁷O of atom 148", "is": "a hydroxyl's O", "neighbours_(and_how_many_O_each_metal_has)": "Ga at 1.90 Å (4 O), Zn at 2.06 Å (4 O), Zn at 2.24 Å (5 O); H at 1.008 Å", "from_the_defect_Å": 1.01, "in_the_perfect_film": "Ga at 1.88 Å (4 O), Ga at 1.89 Å (4 O), Zn at 1.99 Å (4 O)", "moved_from_there_Å": 0.53, "in_the_perfect_film_in_r²SCAN": {"C_Q_MHz": 4.53, "η": 0.19}, "C_Q_MHz": {"r²SCAN": 4.0, "LAK": -3.99, "HSE06": 4.1}, "η": {"r²SCAN": 0.9, "LAK": 1.0, "HSE06": 0.88}}, {"nucleus": "¹¹⁵In of atom 0", "is": "a metal with a share of the trapped electrons", "neighbours": "O at 2.16, 2.26, 2.28, 2.34 and 2.65 Å; nearest metal Ga at 2.59 Å", "from_the_defect_Å": 4.85, "in_the_perfect_film": "O at 2.09, 2.11, 2.16, 2.18 and 2.27 Å; nearest metal Ga at 3.02 Å", "moved_from_there_Å": 0.12, "s_electrons_gained_in_r²SCAN": 0.12, "in_the_perfect_film_in_r²SCAN": {"C_Q_MHz": 297, "η": 0.28}, "C_Q_MHz": {"r²SCAN": 269, "LAK": 276, "HSE06": 286}, "η": {"r²SCAN": 0.9, "LAK": 0.96, "HSE06": 0.94}}, {"nucleus": "⁷¹Ga of atom 36", "is": "a metal with a share of the trapped electrons", "neighbours": "O at 1.86, 1.90 and 1.92 Å; nearest metal In at 2.59 Å", "from_the_defect_Å": 2.45, "in_the_perfect_film": "O at 1.82, 1.88, 1.88 and 1.88 Å; nearest metal Ga at 3.06 Å", "moved_from_there_Å": 1.03, "s_electrons_gained_in_r²SCAN": 0.1, "in_the_perfect_film_in_r²SCAN": {"C_Q_MHz": -11.6, "η": 0.27}, "C_Q_MHz": {"r²SCAN": -10.9, "LAK": -12.4, "HSE06": -11.6}, "η": {"r²SCAN": 0.47, "LAK": 0.48, "HSE06": 0.46}}], "other_atoms_within_4_Å": {"columns": "the atom (and its neighbours), its distance from the defect in Å, C_Q in MHz in the perfect film in r²SCAN, the same here in r²SCAN, LAK and HSE06, and η here in r²SCAN", "rows": ["O 100 (InGaZn) 1.57 -3.54 -3.49 -3.30 -3.66 0.69", "Zn 69 (4 O) 2.28 -10.0 20.8 21.1 21.2 0.37", "Ga 31 (4 O) 2.45 12.5 12.8 12.9 13.3 0.32", "Zn 48 (5 O, was 4 O) 2.63 19.4 14.4 14.7 14.6 0.61", "Zn 67 (4 O) 2.77 32.7 29.6 30.2 30.1 0.43", "O 154 (Ga2Zn) 2.78 3.97 5.25 4.94 5.46 0.40", "O 114 (GaZn3) 2.91 2.64 -2.59 -2.43 -2.72 0.77", "O 138 (Ga2Zn) 2.93 4.38 4.61 4.14 4.87 0.42", "O 97 (In2Zn) 2.98 3.12 4.00 3.68 4.24 0.58", "In 6 (5 O) 3.13 144 203 201 215 0.19", "O 81 (InGaZn2) 3.24 -2.09 1.47 1.45 1.48 0.71", "O 116 (In2Ga2, was InGa2) 3.27 5.20 4.48 4.24 4.64 0.87", "O 156 (InGaZn) 3.47 5.40 5.42 4.97 5.70 0.76", "O 108 (Ga2Zn) 3.62 5.41 5.46 5.13 5.64 0.46", "Zn 55 (4 O) 3.71 16.1 11.2 11.3 11.2 0.83", "Ga 29 (4 O) 3.71 -14.4 -15.2 -15.2 -15.7 0.59", "Ga 41 (4 O) 3.74 17.8 19.1 19.3 19.8 0.73", "O 153 (InGaZn) 3.75 4.00 4.21 3.90 4.39 0.74", "O 129 (Ga2Zn) 3.80 5.17 5.29 4.99 5.46 0.29", "O 140 (In2Zn) 3.86 4.66 4.79 4.46 5.01 0.43"]}, "run_times": ["r²SCAN ground state, with core levels and field gradients, in VASP, 2 runs (161 to 162 atoms): 555 to 562 s each on 16 vCPUs (Intel Xeon).", "LAK ground state, with core levels and field gradients, in VASP (162 atoms): 744 s on 16 vCPUs (Intel Xeon).", "HSE06 ground state, with core levels and field gradients, in VASP (162 atoms): 2,635 s on 16 vCPUs (Intel Xeon)."]}